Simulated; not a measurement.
{"formula": "CaY2ScBi4", "space_group": "P2/m", "property": "plasma frequency and Fermi velocity", "method": {"name": "r²SCAN+rVV10", "program": "The DFT code and BoltzTraP2 26.3.1", "known_error": "In our tests on 28 metals, its plasma frequencies missed the measured ones by 13% in the median and were mostly too high, most of all in the magnets Fe and FeSn, at 1.7 and 2.6 times the measured."}, "notes": ["BoltzTraP2 interpolated the bands from 241 irreducible k-points. The sums over the Fermi surface are at 300 K, without spin–orbit coupling. The plasma frequency is Drude's, unscreened. All electrons are taken to have one mean free path λ, which isn't calculated. Correlations that make electrons heavier are left out."], "structure": {"cell": {"a": 7.621, "b": 4.402, "c": 7.705, "beta": 109.23}, "sites": [["Ca", "1a", 0, 0, 0], ["Y", "1e", 0.5, 0.5, 0], ["Y", "1g", 0.5, 0, 0.5], ["Sc", "1f", 0, 0.5, 0.5], ["Bi", "2m", 0.2412, 0, 0.7383], ["Bi", "2n", 0.2485, 0.5, 0.2594]], "relaxed_in": "r²SCAN+rVV10", "starting_structure": "a calculated one from the Alexandria database"}, "values": {"plasma_frequency_eV": 2.95, "rms_fermi_velocity_1e5_m_per_s": 5.59, "resistivity_times_mean_free_path_1e-16_ohm_m2": 34.5, "lowest_plasma_frequency_eV": 2.73, "highest_plasma_frequency_eV": 3.1, "resistivity_times_mean_free_path_along_best_axis_1e-16_ohm_m2": 31.4, "resistivity_times_mean_free_path_along_worst_axis_1e-16_ohm_m2": 40.6}, "ground_state": {"method": "r²SCAN+rVV10", "program": "dft", "energy_above_hull_meV_per_atom": 50, "magnetic_order": "none"}, "notes_on_the_results": {"notes": ["The plasma frequency is 3.10 eV along b, 3.02 at 6° from a and 2.73 at 6° from the normal to the ab plane, with a root mean square of 2.95. On their own k-mesh, these sums have 0.33 states per eV and atom at the Fermi level.", "The resistivity times λ is 31.4 × 10⁻¹⁶ Ω m² along b, 32.9 along a and 40.6 normal to the ab plane, with a harmonic mean of 34.5."]}, "run_times": {"this_property": ["r²SCAN+rVV10 single point with band energies, 3 runs (8 atoms, 200 k-points): from 12 s (bands at 100 k-points) to 17 s (bands at 320 k-points) on 16 vCPUs (AMD EPYC), summing to 42 s.", "BoltzTraP2, band interpolation and Boltzmann transport, 2 runs (8 atoms, 5 bands): 5 s (100 irreducible k-points) and 5 s (241 irreducible k-points) on 4 vCPUs (AMD EPYC).", "Together these used 12 vCPU-minutes."]}}